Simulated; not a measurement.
{"material": "Sn on Ga₂AsSb(110)", "family": "semiconductors under one contact", "design": {"semiconductor": "Ga2AsSb", "face": "(110)", "contact": "Sn"}, "name": "Sn on Ga₂AsSb(110)", "semiconductor": "Ga2AsSb", "semiconductor_face": "(110)", "contact": "Sn", "contact_structure": "white tin", "contact_space_group": "I4_1/amd", "spin": "none, so any magnetic order is left out", "terminating_element": null, "segregated_element": null, "method": "Periodic cells of alternating semiconductor and contact, each with two interfaces and its own orientation of the contact, which takes the strain. The learned potential PET-MAD chose each cell's endings and arrangement. Our DFT code then relaxed all but the semiconductor's middle in r²SCAN (PAW, 480 eV). A barrier joins r²SCAN's Fermi level to the bulk's HSE06 band edges through the electrostatic potential in that middle, with spin–orbit coupling in the valence edge. It and the interface energy are means of the cell's two interfaces. The interface energy is against the bulk semiconductor and the strained contact, whose strain energy is the learned potential's, at the chemical potentials given, which are in the middle of any range that is left free, and against the pure element for any added atoms. That with no reservoir has each cell at the potentials that favour it least, of those that the two crystals allow with the difference between the two mixed elements held as given. A relaxation has settled once its forces are under 0.12 eV/Å and the next step promises under 0.03 eV, or once they are under 0.35 eV/Å and two steps have gained under 0.03 eV.", "check_against_measurements": {"summary": "The calculated electron barriers were compared with 84 published values, for cleanly laid metals and a few silicides on 16 semiconductors, and their difference between two semiconductors under one contact was 0.42 eV off (root mean square), or 0.38 eV without two partly finished cases. Diamond, SiC, GaN and ZnO were then set aside, as their barriers had been 0.6 to 1.2 eV off in separate checks of changing the contact, and on the other eleven it was 0.30 eV off, against 0.58 eV for predicting none, with barriers that were 0.16 eV too low on average, and nearly 0.4 eV on ZnS, ZnTe and CdTe. The difference between two contacts on one III–V crystal was worse than predicting none, and so was that between two nitrides or other such compounds on Si or Ge. On Ge, counting a later comparison, six of the seven contacts that were calculated under 0.35 eV measure 0.49 to 0.60. The ordered alloys, InAs, GaSb, AlSb, AlP, BP, BAs, BeTe, CdSe, the polar faces of CdS, compound contacts on any of these but Si and Ge, hole barriers, interface energies and the effect of changing the face are unchecked.", "properties": {"electron barrier": {"bar": "missed, with an error in a change of 0.42 eV, against a bar of 0.40 and 1.50 for predicting no change, once two partly finished cases are counted", "least_change_taken_as_resolved": "0.45 eV"}}, "failed": {"a barrier's change between two contacts on one III–V crystal": "an error in a change of 0.22 eV, against a bar of 0.40 and 0.17 for predicting no change", "a barrier's change between two nitrides or other such compounds on Si or Ge": "an error in a change of 0.36 eV, against a bar of 0.40 and 0.26 for predicting no change"}}, "notes": ["arsenic's chemical potential is against its layers as r²SCAN relaxed them, which lie much further apart than in grey arsenic", "every interface is clean and at 0 K; the search lets the outer 3 to 4 Å of each crystal mix, which for a reactive metal can take up most or all of the contact, as that may be only 11 Å thick", "the search is short and can miss the lowest arrangement, and the barriers have no image lowering or band bending", "the k-mesh is shifted to leave out the zone's centre, so states at a band's very edge aren't sampled; a negative barrier means that the Fermi level lies in the band, and its size is rough", "VASP supplied the band edges' small steps from the k-mesh to the true extrema, and the spin–orbit shift", "the two mixed elements' chemical potentials differ as the energies of formation of GaAs and GaSb do, or as nearly as the contact allows", "Ga₂AsSb is an ordered crystal, which stands for the alloy with equal parts", "a parent compound's calculated gap is 0.2 to 0.4 eV too narrow, so this crystal's is probably narrower than the real alloy's"], "caution": "Some of these results are doubtful; see the notes after them.", "electron_barrier_eV": 0.24, "hole_barrier_eV": 0.18, "hse06_band_gap_eV": 0.41, "interface_energy_J_per_m2": 0.37, "interface_energy_with_no_reservoir_J_per_m2": 0.38, "values_are": "means over the cells", "cells_without_a_result": 0, "barrier_standard_error_eV": 0.07, "barrier_standard_error_is": "from the 0.14 eV by which such a contact's cells usually scatter", "chemical_potentials_against_the_elements_eV": {"Ga": -0.2, "As": -0.63, "Sb": -0.2, "Sn": 0.0}, "cells": [{"contact_face": "(100)", "contact_strains_percent": [4.9, 0.4], "area_angstrom2": 98.6, "formula": "As28Ga52Sb25Sn45", "electron_barrier_eV": 0.23, "hole_barrier_eV": 0.19, "interface_energy_J_per_m2": 0.42, "k_mesh": [4, 2, 1], "largest_force_eV_per_angstrom": 0.101, "relaxation_settled": true, "thickest_mixed_layer_angstrom": 0.0, "contact_atoms": 45, "contact_atoms_over_3.6_angstrom_from_the_semiconductors": 29, "structure_from_the_learned_potential": {"lattice_angstrom": [[0.0, 5.905, 0.0], [-16.703, 0.0, 0.0], [-5.363, -0.019, 40.989]], "species": ["Sn", "Sn", "Sn", "Sn", "Sn", "Sn", "Sn", "Sn", "Sn", "Sn", "Sn", "Sn", "Sn", "Sn", "Sn", "Sn", "Sn", "Sn", "Ga", "Ga", "As", "As", "Ga", "As", "Ga", "As", "Sb", "Ga", "Sb", "Ga", "Ga", "Sb", "Sb", "Ga", "As", "As", "As", "As", "Ga", "Ga", "Ga", "Ga", "Ga", "Ga", "Ga", "Ga", "Sb", "Sb", "Sb", "Sb", "As", "Ga", "As", "Ga", "As", "Ga", "As", "Ga", "Ga", "Sb", "Ga", "Sb", "Ga", "Sb", "Ga", "Sb", "As", "Ga", "As", "Ga", "As", "Ga", "As", "Ga", "Ga", "Sb", "Ga", "Sb", "Ga", "Sb", "Ga", "Sb", "As", "Ga", "As", "Ga", "As", "Ga", "As", "Ga", "Ga", "Sb", "Ga", "Sb", "Ga", "Sb", "Ga", "Sb", "As", "As", "As", "As", "Ga", "Ga", "Ga", "Ga", "Ga", "Ga", "Ga", "Ga", "Sb", "Sb", "Sb", "Sb", "As", "As", "As", "As", "Ga", "Ga", "Ga", "Ga", "Sb", "Sn", "Sn", "Sn", "Sn", "Sn", "Sn", "Sn", "Sn", "Sn", "Sn", "Sn", "Sn", "Sn", "Sn", "Sn", "Sn", "Sn", "Sn", "Sn", "Sn", "Sn", "Sn", "Sn", "Sn", "Sn", "Sn", "Sn"], "cartesian_positions_angstrom": [[-1.327, 5.034, -18.811], [-13.571, 4.927, -18.328], [-4.504, 4.928, -18.459], [-8.119, 1.932, -19.24], [-11.225, 2.133, -18.712], [-4.915, 2.018, -18.621], [-7.784, 4.841, -18.6], [-14.273, 2.034, -18.541], [-1.878, 2.126, -18.604], [-10.752, 5.05, -19.412], [-10.561, 1.628, -15.949], [0.15, 5.187, -16.03], [-3.92, 5.775, -15.71], [-8.288, 5.844, -15.918], [-12.826, 5.86, -15.66], [-6.07, 1.72, -15.914], [-15.076, 1.801, -15.788], [-1.654, 1.639, -15.767], [-10.438, 3.072, -13.739], [-6.225, 3.114, -13.692], [-8.336, 4.456, -13.591], [-12.579, 4.373, -13.475], [-14.704, 3.072, -13.494], [-4.094, 4.389, -13.454], [-1.99, 3.059, -13.548], [0.0, 4.499, -13.392], [-10.436, 1.504, -11.587], [-8.348, 5.828, -11.507], [-6.255, 1.497, -11.584], [-12.51, 5.806, -11.442], [-4.164, 5.824, -11.429], [-14.602, 1.461, -11.447], [-2.084, 1.49, -11.456], [-16.706, 5.845, -11.344], [-8.347, 4.44, -9.423], [-12.506, 4.431, -9.372], [-4.187, 4.436, -9.369], [-16.696, 4.418, -9.328], [-10.424, 3.046, -9.449], [-6.268, 3.047, -9.45], [-14.593, 3.062, -9.378], [-2.098, 3.072, -9.375], [-8.349, 5.8, -7.315], [-12.51, 5.81, -7.295], [-4.191, 5.813, -7.292], [-16.7, 5.817, -7.279], [-10.428, 1.488, -7.332], [-6.271, 1.491, -7.332], [-14.603, 1.474, -7.298], [-2.095, 1.475, -7.302], [-12.527, 4.429, -5.22], [-14.615, 3.055, -5.22], [-8.351, 4.429, -5.22], [-10.439, 3.055, -5.22], [-4.176, 4.429, -5.22], [-6.264, 3.055, -5.22], [-16.703, 4.429, -5.22], [-2.088, 3.055, -5.22], [-12.527, 5.803, -3.132], [-14.615, 1.476, -3.132], [-8.351, 5.803, -3.132], [-10.439, 1.476, -3.132], [-4.176, 5.803, -3.132], [-6.264, 1.476, -3.132], [-16.703, 5.803, -3.132], [-2.088, 1.476, -3.132], [-12.527, 4.429, -1.044], [-14.615, 3.055, -1.044], [-8.351, 4.429, -1.044], [-10.439, 3.055, -1.044], [-4.176, 4.429, -1.044], [-6.264, 3.055, -1.044], [-16.703, 4.429, -1.044], [-2.088, 3.055, -1.044], [-12.527, 5.803, 1.044], [-14.615, 1.476, 1.044], [-8.351, 5.803, 1.044], [-10.439, 1.476, 1.044], [-4.176, 5.803, 1.044], [-6.264, 1.476, 1.044], [-16.703, 5.803, 1.044], [-2.088, 1.476, 1.044], [-12.527, 4.429, 3.132], [-14.615, 3.055, 3.132], [-8.351, 4.429, 3.132], [-10.439, 3.055, 3.132], [-4.176, 4.429, 3.132], [-6.264, 3.055, 3.132], [-16.703, 4.429, 3.132], [-2.088, 3.055, 3.132], [-12.527, 5.803, 5.22], [-14.615, 1.476, 5.22], [-8.351, 5.803, 5.22], [-10.439, 1.476, 5.22], [-4.176, 5.803, 5.22], [-6.264, 1.476, 5.22], [-16.703, 5.803, 5.22], [-2.088, 1.476, 5.22], [-12.536, 4.408, 7.273], [-8.34, 4.414, 7.287], [-0.011, 4.419, 7.29], [-4.175, 4.426, 7.306], [-10.435, 3.057, 7.297], [-14.63, 3.041, 7.321], [-6.251, 3.037, 7.329], [-2.096, 3.033, 7.339], [-12.55, 5.815, 9.302], [-8.335, 5.816, 9.331], [-0.014, 5.819, 9.336], [-4.177, 5.808, 9.375], [-10.444, 1.449, 9.365], [-14.628, 1.48, 9.439], [-6.257, 1.486, 9.46], [-2.097, 1.486, 9.477], [-12.532, 4.403, 11.334], [-8.358, 4.393, 11.367], [0.005, 4.419, 11.369], [-4.178, 4.413, 11.434], [-10.444, 3.066, 11.416], [-14.622, 3.061, 11.556], [-6.269, 3.034, 11.607], [-2.08, 3.073, 11.603], [-10.45, 1.635, 13.608], [-12.616, 5.754, 13.634], [-16.722, 5.751, 13.692], [-6.33, 1.601, 13.853], [-8.41, 5.626, 13.733], [-4.13, 5.755, 13.753], [-2.083, 1.812, 13.93], [-14.66, 1.785, 13.877], [-16.812, 2.075, 16.299], [-3.368, 4.855, 16.392], [-12.432, 4.886, 16.416], [-17.029, 4.963, 16.493], [-10.151, 2.014, 16.528], [-6.409, 2.105, 16.695], [-9.372, 4.908, 16.46], [-13.292, 2.022, 16.539], [-3.426, 1.945, 16.859], [-6.34, 5.043, 17.256], [-11.843, 4.982, 19.439], [-14.994, 4.978, 18.767], [-1.775, 4.982, 19.518], [-4.872, 4.972, 19.797], [-8.611, 4.975, 19.563], [-8.114, 2.017, 19.347], [-11.321, 2.023, 19.537], [-14.921, 2.025, 19.044], [-1.482, 2.023, 19.159], [-4.856, 2.021, 20.218]]}, "structure_relaxed_in_r2scan": {"lattice_angstrom": [[0.0, 5.905, 0.0], [-16.703, 0.0, 0.0], [-5.46, -0.009, 40.932]], "species": ["Sn", "Sn", "Sn", "Sn", "Sn", "Sn", "Sn", "Sn", "Sn", "Sn", "Sn", "Sn", "Sn", "Sn", "Sn", "Sn", "Sn", "Sn", "Ga", "Ga", "As", "As", "Ga", "As", "Ga", "As", "Sb", "Ga", "Sb", "Ga", "Ga", "Sb", "Sb", "Ga", "As", "As", "As", "As", "Ga", "Ga", "Ga", "Ga", "Ga", "Ga", "Ga", "Ga", "Sb", "Sb", "Sb", "Sb", "As", "Ga", "As", "Ga", "As", "Ga", "As", "Ga", "Ga", "Sb", "Ga", "Sb", "Ga", "Sb", "Ga", "Sb", "As", "Ga", "As", "Ga", "As", "Ga", "As", "Ga", "Ga", "Sb", "Ga", "Sb", "Ga", "Sb", "Ga", "Sb", "As", "Ga", "As", "Ga", "As", "Ga", "As", "Ga", "Ga", "Sb", "Ga", "Sb", "Ga", "Sb", "Ga", "Sb", "As", "As", "As", "As", "Ga", "Ga", "Ga", "Ga", "Ga", "Ga", "Ga", "Ga", "Sb", "Sb", "Sb", "Sb", "As", "As", "As", "As", "Ga", "Ga", "Ga", "Ga", "Sb", "Sn", "Sn", "Sn", "Sn", "Sn", "Sn", "Sn", "Sn", "Sn", "Sn", "Sn", "Sn", "Sn", "Sn", "Sn", "Sn", "Sn", "Sn", "Sn", "Sn", "Sn", "Sn", "Sn", "Sn", "Sn", "Sn", "Sn"], "cartesian_positions_angstrom": [[-1.524, 5.065, -18.83], [-13.192, 4.759, -18.247], [-4.669, 4.924, -18.419], [-8.196, 1.84, -19.154], [-11.194, 2.06, -18.779], [-5.01, 1.994, -18.585], [-7.8, 4.73, -18.488], [-14.205, 1.922, -18.656], [-2.146, 2.162, -18.253], [-10.538, 4.996, -19.47], [-10.464, 1.717, -16.015], [0.178, 5.202, -16.082], [-4.052, 5.754, -15.651], [-8.28, 5.834, -15.867], [-12.729, 5.95, -15.603], [-6.124, 1.771, -15.894], [-14.993, 1.769, -15.893], [-1.714, 1.454, -15.59], [-10.43, 3.102, -13.758], [-6.245, 3.122, -13.653], [-8.341, 4.478, -13.541], [-12.573, 4.38, -13.471], [-14.705, 3.063, -13.586], [-4.117, 4.373, -13.402], [-2.002, 3.051, -13.527], [-0.007, 4.492, -13.433], [-10.442, 1.522, -11.608], [-8.36, 5.852, -11.465], [-6.26, 1.494, -11.562], [-12.516, 5.822, -11.44], [-4.161, 5.834, -11.402], [-14.609, 1.473, -11.5], [-2.08, 1.496, -11.429], [-16.705, 5.841, -11.367], [-8.356, 4.441, -9.408], [-12.513, 4.442, -9.374], [-4.187, 4.442, -9.349], [-16.694, 4.425, -9.339], [-10.438, 3.054, -9.459], [-6.268, 3.058, -9.442], [-14.598, 3.064, -9.413], [-2.095, 3.081, -9.362], [-8.355, 5.804, -7.309], [-12.515, 5.814, -7.294], [-4.191, 5.82, -7.283], [-16.694, 5.817, -7.284], [-10.432, 1.492, -7.338], [-6.276, 1.492, -7.328], [-14.604, 1.485, -7.316], [-2.091, 1.475, -7.296], [-12.527, 4.429, -5.22], [-14.615, 3.055, -5.22], [-8.351, 4.429, -5.22], [-10.439, 3.055, -5.22], [-4.176, 4.429, -5.22], [-6.264, 3.055, -5.22], [-16.703, 4.429, -5.22], [-2.088, 3.055, -5.22], [-12.527, 5.803, -3.132], [-14.615, 1.476, -3.132], [-8.351, 5.803, -3.132], [-10.439, 1.476, -3.132], [-4.176, 5.803, -3.132], [-6.264, 1.476, -3.132], [-16.703, 5.803, -3.132], [-2.088, 1.476, -3.132], [-12.527, 4.429, -1.044], [-14.615, 3.055, -1.044], [-8.351, 4.429, -1.044], [-10.439, 3.055, -1.044], [-4.176, 4.429, -1.044], [-6.264, 3.055, -1.044], [-16.703, 4.429, -1.044], [-2.088, 3.055, -1.044], [-12.527, 5.803, 1.044], [-14.615, 1.476, 1.044], [-8.351, 5.803, 1.044], [-10.439, 1.476, 1.044], [-4.176, 5.803, 1.044], [-6.264, 1.476, 1.044], [-16.703, 5.803, 1.044], [-2.088, 1.476, 1.044], [-12.527, 4.429, 3.132], [-14.615, 3.055, 3.132], [-8.351, 4.429, 3.132], [-10.439, 3.055, 3.132], [-4.176, 4.429, 3.132], [-6.264, 3.055, 3.132], [-16.703, 4.429, 3.132], [-2.088, 3.055, 3.132], [-12.527, 5.803, 5.22], [-14.615, 1.476, 5.22], [-8.351, 5.803, 5.22], [-10.439, 1.476, 5.22], [-4.176, 5.803, 5.22], [-6.264, 1.476, 5.22], [-16.703, 5.803, 5.22], [-2.088, 1.476, 5.22], [-12.529, 4.411, 7.268], [-8.332, 4.412, 7.274], [0.0, 4.419, 7.282], [-4.161, 4.422, 7.291], [-10.431, 3.057, 7.304], [-14.618, 3.042, 7.329], [-6.241, 3.039, 7.331], [-2.082, 3.029, 7.35], [-12.545, 5.808, 9.304], [-8.314, 5.824, 9.304], [0.008, 5.823, 9.322], [-4.15, 5.811, 9.347], [-10.435, 1.437, 9.366], [-14.614, 1.486, 9.452], [-6.231, 1.483, 9.457], [-2.072, 1.488, 9.494], [-12.518, 4.382, 11.324], [-8.328, 4.373, 11.311], [0.035, 4.447, 11.367], [-4.137, 4.397, 11.386], [-10.424, 3.069, 11.396], [-14.621, 3.051, 11.58], [-6.233, 3.038, 11.598], [-2.021, 3.084, 11.622], [-10.439, 1.655, 13.612], [-12.614, 5.75, 13.623], [-16.675, 5.671, 13.778], [-6.304, 1.61, 13.816], [-8.383, 5.656, 13.626], [-4.076, 5.801, 13.645], [-2.038, 1.832, 13.959], [-14.652, 1.809, 13.934], [-16.753, 2.15, 16.165], [-3.584, 4.798, 16.282], [-12.039, 4.901, 16.381], [-17.266, 5.034, 16.588], [-10.07, 1.947, 16.533], [-6.213, 2.123, 16.633], [-9.132, 4.82, 16.349], [-13.058, 2.072, 16.46], [-3.346, 1.906, 16.82], [-6.31, 5.075, 17.282], [-12.22, 5.007, 19.388], [-15.167, 4.973, 18.698], [-2.127, 5.06, 19.675], [-5.12, 4.956, 19.9], [-8.948, 4.985, 19.585], [-8.115, 2.02, 19.018], [-11.321, 2.026, 19.512], [-14.681, 2.009, 18.896], [-1.311, 2.045, 18.969], [-5.519, 2.035, 20.697]]}}, {"contact_face": "(100)", "contact_strains_percent": [0.4, -1.7], "area_angstrom2": 74.0, "formula": "As18Ga36Sb18Sn37", "electron_barrier_eV": 0.28, "hole_barrier_eV": 0.13, "interface_energy_J_per_m2": 0.38, "k_mesh": [4, 2, 1], "largest_force_eV_per_angstrom": 0.108, "relaxation_settled": true, "thickest_mixed_layer_angstrom": 0.0, "contact_atoms": 37, "contact_atoms_over_3.6_angstrom_from_the_semiconductors": 25, "structure_from_the_learned_potential": {"lattice_angstrom": [[0.0, 5.905, 0.0], [-12.527, 0.0, 0.0], [2.98, 2.438, 40.073]], "species": ["Sn", "Sn", "Sn", "Sn", "Sn", "Sn", "Sn", "Sn", "Sn", "Sn", "Sn", "Sn", "Sn", "Sn", "Sn", "Ga", "Sb", "Sb", "Sb", "Ga", "Ga", "As", "As", "As", "Ga", "Ga", "Ga", "Ga", "Ga", "Ga", "Sb", "Sb", "Sb", "As", "Ga", "As", "Ga", "As", "Ga", "Ga", "Sb", "Ga", "Sb", "Ga", "Sb", "As", "Ga", "As", "Ga", "As", "Ga", "Ga", "Sb", "Ga", "Sb", "Ga", "Sb", "As", "Ga", "As", "Ga", "As", "Ga", "Ga", "Sb", "Ga", "Sb", "Ga", "Sb", "As", "As", "As", "Ga", "Ga", "Ga", "Ga", "Ga", "Ga", "Sb", "Sb", "Sb", "As", "As", "As", "Ga", "Ga", "Ga", "Sn", "Sn", "Sn", "Sn", "Sn", "Sn", "Sn", "Sn", "Sn", "Sn", "Sn", "Sn", "Sn", "Sn", "Sn", "Sn", "Sn", "Sn", "Sn", "Sn", "Sn", "Sn"], "cartesian_positions_angstrom": [[-6.661, 2.731, -18.184], [-0.46, 2.974, -17.365], [-3.554, 2.698, -17.428], [-10.611, 5.364, -17.621], [-9.676, 2.422, -17.331], [-6.164, 5.646, -17.711], [-3.437, 5.639, -16.542], [-0.57, 0.364, -15.867], [-7.915, 0.68, -15.598], [-6.418, 2.721, -14.12], [-10.52, 2.59, -14.26], [-4.089, 4.367, -13.941], [-1.944, 2.499, -14.096], [-12.534, 4.526, -13.645], [-8.53, 4.549, -13.646], [-4.17, 5.739, -11.544], [-6.25, 1.466, -11.556], [-10.437, 1.57, -11.534], [-2.082, 1.434, -11.481], [-8.381, 5.853, -11.354], [-12.476, 5.833, -11.339], [-4.18, 4.447, -9.405], [-8.335, 4.446, -9.335], [0.002, 4.437, -9.321], [-6.247, 3.064, -9.443], [-2.1, 3.082, -9.418], [-10.432, 3.105, -9.405], [-4.178, 5.808, -7.307], [-8.343, 5.817, -7.276], [-0.001, 5.824, -7.273], [-6.26, 1.489, -7.333], [-2.092, 1.487, -7.326], [-10.433, 1.485, -7.33], [-8.351, 4.429, -5.22], [-10.439, 3.055, -5.22], [-4.176, 4.429, -5.22], [-6.264, 3.055, -5.22], [-12.527, 4.429, -5.22], [-2.088, 3.055, -5.22], [-8.351, 5.803, -3.132], [-10.439, 1.476, -3.132], [-4.176, 5.803, -3.132], [-6.264, 1.476, -3.132], [-12.527, 5.803, -3.132], [-2.088, 1.476, -3.132], [-8.351, 4.429, -1.044], [-10.439, 3.055, -1.044], [-4.176, 4.429, -1.044], [-6.264, 3.055, -1.044], [-12.527, 4.429, -1.044], [-2.088, 3.055, -1.044], [-8.351, 5.803, 1.044], [-10.439, 1.476, 1.044], [-4.176, 5.803, 1.044], [-6.264, 1.476, 1.044], [-12.527, 5.803, 1.044], [-2.088, 1.476, 1.044], [-8.351, 4.429, 3.132], [-10.439, 3.055, 3.132], [-4.176, 4.429, 3.132], [-6.264, 3.055, 3.132], [-12.527, 4.429, 3.132], [-2.088, 3.055, 3.132], [-8.351, 5.803, 5.22], [-10.439, 1.476, 5.22], [-4.176, 5.803, 5.22], [-6.264, 1.476, 5.22], [-12.527, 5.803, 5.22], [-2.088, 1.476, 5.22], [-4.19, 4.415, 7.28], [-8.355, 4.427, 7.306], [-12.517, 4.416, 7.281], [-6.281, 3.038, 7.328], [-10.428, 3.036, 7.332], [-2.089, 3.055, 7.308], [-4.203, 5.834, 9.308], [-8.359, 5.795, 9.392], [-12.509, 5.819, 9.321], [-6.291, 1.488, 9.453], [-2.091, 1.456, 9.387], [-10.425, 1.485, 9.461], [-4.191, 4.407, 11.316], [-8.352, 4.432, 11.481], [0.001, 4.356, 11.316], [-6.265, 3.068, 11.573], [-2.116, 3.074, 11.45], [-10.428, 3.027, 11.618], [-10.496, 1.619, 13.875], [-8.292, 5.779, 13.829], [-4.18, 5.695, 13.636], [-6.199, 1.764, 13.858], [-0.053, 5.675, 13.593], [-2.114, 1.682, 13.653], [-11.06, 2.026, 16.679], [-4.923, 1.943, 16.537], [-7.996, 1.783, 17.317], [-1.642, 1.958, 16.476], [-7.781, 4.713, 16.492], [-4.686, 4.851, 16.404], [-1.059, 4.852, 16.185], [-10.803, 4.957, 17.358], [-3.057, 4.972, 18.951], [-6.225, 4.87, 19.698], [-9.234, 4.808, 19.91], [-12.694, 4.833, 19.708], [0.126, 1.872, 20.475], [-2.813, 2.016, 19.332], [-5.926, 1.928, 19.628], [-9.384, 1.883, 20.039]]}, "structure_relaxed_in_r2scan": {"lattice_angstrom": [[0.0, 5.905, 0.0], [-12.527, 0.0, 0.0], [2.207, 2.37, 39.782]], "species": ["Sn", "Sn", "Sn", "Sn", "Sn", "Sn", "Sn", "Sn", "Sn", "Sn", "Sn", "Sn", "Sn", "Sn", "Sn", "Ga", "Sb", "Sb", "Sb", "Ga", "Ga", "As", "As", "As", "Ga", "Ga", "Ga", "Ga", "Ga", "Ga", "Sb", "Sb", "Sb", "As", "Ga", "As", "Ga", "As", "Ga", "Ga", "Sb", "Ga", "Sb", "Ga", "Sb", "As", "Ga", "As", "Ga", "As", "Ga", "Ga", "Sb", "Ga", "Sb", "Ga", "Sb", "As", "Ga", "As", "Ga", "As", "Ga", "Ga", "Sb", "Ga", "Sb", "Ga", "Sb", "As", "As", "As", "Ga", "Ga", "Ga", "Ga", "Ga", "Ga", "Sb", "Sb", "Sb", "As", "As", "As", "Ga", "Ga", "Ga", "Sn", "Sn", "Sn", "Sn", "Sn", "Sn", "Sn", "Sn", "Sn", "Sn", "Sn", "Sn", "Sn", "Sn", "Sn", "Sn", "Sn", "Sn", "Sn", "Sn", "Sn", "Sn"], "cartesian_positions_angstrom": [[-6.446, 2.702, -17.883], [-0.368, 2.92, -17.342], [-3.495, 2.679, -17.44], [-10.752, 5.312, -17.13], [-9.668, 2.398, -17.198], [-6.264, 5.606, -17.8], [-3.538, 5.631, -16.592], [-0.734, 0.453, -15.66], [-8.009, 0.48, -15.607], [-6.366, 2.589, -14.267], [-10.551, 2.723, -14.25], [-4.188, 4.428, -13.968], [-2.046, 2.556, -14.055], [-12.61, 4.518, -13.573], [-8.4, 4.421, -13.569], [-4.201, 5.74, -11.52], [-6.249, 1.502, -11.589], [-10.446, 1.543, -11.586], [-2.122, 1.455, -11.46], [-8.351, 5.863, -11.365], [-12.518, 5.856, -11.308], [-4.196, 4.453, -9.386], [-8.346, 4.455, -9.343], [-0.005, 4.434, -9.313], [-6.261, 3.074, -9.46], [-2.12, 3.097, -9.406], [-10.434, 3.1, -9.452], [-4.188, 5.821, -7.296], [-8.35, 5.819, -7.275], [0.001, 5.827, -7.268], [-6.27, 1.498, -7.343], [-2.096, 1.489, -7.325], [-10.435, 1.495, -7.349], [-8.351, 4.429, -5.22], [-10.439, 3.055, -5.22], [-4.176, 4.429, -5.22], [-6.264, 3.055, -5.22], [-12.527, 4.429, -5.22], [-2.088, 3.055, -5.22], [-8.351, 5.803, -3.132], [-10.439, 1.476, -3.132], [-4.176, 5.803, -3.132], [-6.264, 1.476, -3.132], [-12.527, 5.803, -3.132], [-2.088, 1.476, -3.132], [-8.351, 4.429, -1.044], [-10.439, 3.055, -1.044], [-4.176, 4.429, -1.044], [-6.264, 3.055, -1.044], [-12.527, 4.429, -1.044], [-2.088, 3.055, -1.044], [-8.351, 5.803, 1.044], [-10.439, 1.476, 1.044], [-4.176, 5.803, 1.044], [-6.264, 1.476, 1.044], [-12.527, 5.803, 1.044], [-2.088, 1.476, 1.044], [-8.351, 4.429, 3.132], [-10.439, 3.055, 3.132], [-4.176, 4.429, 3.132], [-6.264, 3.055, 3.132], [-12.527, 4.429, 3.132], [-2.088, 3.055, 3.132], [-8.351, 5.803, 5.22], [-10.439, 1.476, 5.22], [-4.176, 5.803, 5.22], [-6.264, 1.476, 5.22], [-12.527, 5.803, 5.22], [-2.088, 1.476, 5.22], [-4.185, 4.413, 7.276], [-8.351, 4.427, 7.304], [-12.518, 4.419, 7.282], [-6.276, 3.037, 7.34], [-10.429, 3.04, 7.336], [-2.084, 3.047, 7.323], [-4.198, 5.833, 9.301], [-8.352, 5.806, 9.38], [-12.509, 5.826, 9.324], [-6.28, 1.49, 9.476], [-2.092, 1.462, 9.418], [-10.422, 1.486, 9.466], [-4.187, 4.409, 11.319], [-8.335, 4.423, 11.46], [0.02, 4.362, 11.319], [-6.256, 3.057, 11.614], [-2.093, 3.093, 11.48], [-10.412, 3.03, 11.614], [-10.524, 1.616, 13.855], [-8.342, 5.744, 13.811], [-4.223, 5.806, 13.56], [-6.29, 1.812, 13.956], [-0.07, 5.638, 13.63], [-2.087, 1.691, 13.662], [-11.056, 2.021, 16.643], [-4.796, 1.878, 16.558], [-7.999, 1.812, 17.038], [-1.522, 1.986, 16.434], [-7.469, 4.706, 16.401], [-4.474, 4.787, 16.247], [-0.943, 4.881, 16.345], [-10.583, 4.942, 17.131], [-3.199, 4.934, 19.005], [-6.369, 4.904, 19.62], [-9.429, 4.797, 19.828], [-12.72, 4.904, 19.522], [0.111, 1.93, 20.423], [-2.626, 1.963, 19.188], [-5.923, 1.961, 19.374], [-9.26, 1.853, 19.81]]}}, {"contact_face": "(101)", "contact_strains_percent": [0.4, -6.4], "area_angstrom2": 74.0, "formula": "As18Ga39Sb22Sn39", "electron_barrier_eV": 0.29, "hole_barrier_eV": 0.12, "interface_energy_J_per_m2": 0.34, "k_mesh": [4, 2, 1], "largest_force_eV_per_angstrom": 0.065, "relaxation_settled": true, "thickest_mixed_layer_angstrom": 0.0, "contact_atoms": 39, "contact_atoms_over_3.6_angstrom_from_the_semiconductors": 27, "structure_from_the_learned_potential": {"lattice_angstrom": [[0.0, 5.905, 0.0], [-12.527, 0.0, 0.0], [-0.622, -1.276, 42.803]], "species": ["Sn", "Sn", "Sn", "Sn", "Sn", "Sn", "Sn", "Sn", "Sn", "Sn", "Sb", "Sn", "Ga", "Sb", "Sb", "Sb", "Ga", "Ga", "As", "As", "As", "Ga", "Ga", "Ga", "Ga", "Ga", "Ga", "Sb", "Sb", "Sb", "As", "Ga", "As", "Ga", "As", "Ga", "Ga", "Sb", "Ga", "Sb", "Ga", "Sb", "As", "Ga", "As", "Ga", "As", "Ga", "Ga", "Sb", "Ga", "Sb", "Ga", "Sb", "As", "Ga", "As", "Ga", "As", "Ga", "Ga", "Sb", "Ga", "Sb", "Ga", "Sb", "As", "As", "As", "Ga", "Ga", "Ga", "Ga", "Ga", "Ga", "Sb", "Sb", "Sb", "As", "As", "As", "Ga", "Ga", "Ga", "Ga", "Ga", "Ga", "Sb", "Sb", "Sb", "Sn", "Sn", "Sn", "Sn", "Sn", "Sn", "Sn", "Sn", "Sn", "Sn", "Sn", "Sn", "Sn", "Sn", "Sn", "Sn", "Sn", "Sn", "Sn", "Sn", "Sn", "Sn", "Sn", "Sn", "Sn", "Sn", "Sn", "Sn"], "cartesian_positions_angstrom": [[-5.546, 3.318, -17.476], [-11.77, 3.116, -17.733], [-2.104, 6.236, -17.709], [-8.42, 6.502, -15.961], [-4.112, 0.778, -15.48], [-12.493, 0.718, -15.668], [-6.215, 2.663, -14.267], [-8.399, 4.507, -13.829], [-2.066, 2.674, -14.221], [-10.442, 2.5, -14.214], [-4.156, 4.541, -13.58], [-12.424, 4.514, -13.723], [-8.342, 5.788, -11.447], [-6.277, 1.514, -11.57], [-10.435, 1.473, -11.532], [-2.06, 1.517, -11.542], [-4.169, 5.883, -11.3], [-0.002, 5.792, -11.388], [-8.343, 4.447, -9.367], [-4.173, 4.428, -9.322], [-12.518, 4.44, -9.334], [-6.271, 3.071, -9.436], [-10.427, 3.085, -9.433], [-2.073, 3.08, -9.421], [-8.348, 5.814, -7.29], [-4.176, 5.818, -7.273], [-12.522, 5.822, -7.277], [-6.263, 1.487, -7.332], [-10.433, 1.49, -7.336], [-2.086, 1.485, -7.329], [-8.351, 4.429, -5.22], [-10.439, 3.055, -5.22], [-4.176, 4.429, -5.22], [-6.264, 3.055, -5.22], [-12.527, 4.429, -5.22], [-2.088, 3.055, -5.22], [-8.351, 5.803, -3.132], [-10.439, 1.476, -3.132], [-4.176, 5.803, -3.132], [-6.264, 1.476, -3.132], [-12.527, 5.803, -3.132], [-2.088, 1.476, -3.132], [-8.351, 4.429, -1.044], [-10.439, 3.055, -1.044], [-4.176, 4.429, -1.044], [-6.264, 3.055, -1.044], [-12.527, 4.429, -1.044], [-2.088, 3.055, -1.044], [-8.351, 5.803, 1.044], [-10.439, 1.476, 1.044], [-4.176, 5.803, 1.044], [-6.264, 1.476, 1.044], [-12.527, 5.803, 1.044], [-2.088, 1.476, 1.044], [-8.351, 4.429, 3.132], [-10.439, 3.055, 3.132], [-4.176, 4.429, 3.132], [-6.264, 3.055, 3.132], [-12.527, 4.429, 3.132], [-2.088, 3.055, 3.132], [-8.351, 5.803, 5.22], [-10.439, 1.476, 5.22], [-4.176, 5.803, 5.22], [-6.264, 1.476, 5.22], [-12.527, 5.803, 5.22], [-2.088, 1.476, 5.22], [-12.536, 4.424, 7.297], [-8.352, 4.415, 7.284], [-4.175, 4.425, 7.301], [-2.093, 3.042, 7.325], [-10.449, 3.05, 7.312], [-6.257, 3.045, 7.318], [-8.351, 5.818, 9.33], [-0.021, 5.8, 9.374], [-4.173, 5.792, 9.385], [-10.45, 1.468, 9.403], [-2.1, 1.481, 9.441], [-6.258, 1.475, 9.42], [-12.543, 4.396, 11.434], [-4.187, 4.435, 11.471], [-8.356, 4.449, 11.388], [-10.435, 3.098, 11.465], [-6.28, 3.092, 11.5], [-2.109, 3.033, 11.582], [-12.451, 5.78, 13.458], [-4.282, 5.786, 13.553], [-8.324, 5.882, 13.384], [-2.086, 1.373, 13.669], [-10.426, 1.54, 13.562], [-6.289, 1.632, 13.67], [-11.651, 4.884, 15.999], [-4.938, 4.831, 15.998], [-8.032, 4.837, 15.899], [-1.622, 2.048, 16.455], [-7.771, 1.931, 16.378], [-11.03, 1.987, 16.412], [-4.698, 1.906, 16.864], [-2.033, 4.979, 16.935], [-9.231, 4.952, 18.66], [-6.504, 1.993, 19.343], [-3.176, 4.917, 19.696], [-0.244, 1.967, 19.525], [0.204, 4.923, 19.153], [-3.341, 1.967, 19.626], [-6.303, 4.945, 19.733], [-9.569, 1.997, 19.21], [-1.523, 4.917, 22.213], [-4.615, 1.994, 22.441], [-7.964, 4.942, 22.212], [-10.816, 1.962, 22.056], [-10.977, 4.921, 22.101], [-1.407, 1.957, 22.455], [-4.756, 4.95, 22.615], [-7.76, 1.989, 22.579], [1.293, 4.642, 25.013], [-3.107, 2.04, 25.229], [-6.694, 4.952, 25.034], [-9.312, 2.109, 25.318]]}, "structure_relaxed_in_r2scan": {"lattice_angstrom": [[0.0, 5.905, 0.0], [-12.527, 0.0, 0.0], [-0.673, -1.315, 42.589]], "species": ["Sn", "Sn", "Sn", "Sn", "Sn", "Sn", "Sn", "Sn", "Sn", "Sn", "Sb", "Sn", "Ga", "Sb", "Sb", "Sb", "Ga", "Ga", "As", "As", "As", "Ga", "Ga", "Ga", "Ga", "Ga", "Ga", "Sb", "Sb", "Sb", "As", "Ga", "As", "Ga", "As", "Ga", "Ga", "Sb", "Ga", "Sb", "Ga", "Sb", "As", "Ga", "As", "Ga", "As", "Ga", "Ga", "Sb", "Ga", "Sb", "Ga", "Sb", "As", "Ga", "As", "Ga", "As", "Ga", "Ga", "Sb", "Ga", "Sb", "Ga", "Sb", "As", "As", "As", "Ga", "Ga", "Ga", "Ga", "Ga", "Ga", "Sb", "Sb", "Sb", "As", "As", "As", "Ga", "Ga", "Ga", "Ga", "Ga", "Ga", "Sb", "Sb", "Sb", "Sn", "Sn", "Sn", "Sn", "Sn", "Sn", "Sn", "Sn", "Sn", "Sn", "Sn", "Sn", "Sn", "Sn", "Sn", "Sn", "Sn", "Sn", "Sn", "Sn", "Sn", "Sn", "Sn", "Sn", "Sn", "Sn", "Sn", "Sn"], "cartesian_positions_angstrom": [[-5.622, 3.278, -17.495], [-11.79, 3.284, -17.411], [-2.185, 6.187, -17.691], [-8.327, 6.577, -15.77], [-4.165, 0.746, -15.43], [-12.533, 0.614, -15.691], [-6.237, 2.652, -14.278], [-8.397, 4.471, -13.754], [-2.077, 2.621, -14.247], [-10.45, 2.518, -14.234], [-4.158, 4.495, -13.574], [-12.475, 4.452, -13.69], [-8.338, 5.794, -11.421], [-6.277, 1.518, -11.576], [-10.422, 1.482, -11.541], [-2.056, 1.508, -11.549], [-4.171, 5.882, -11.302], [0.019, 5.8, -11.39], [-8.345, 4.45, -9.352], [-4.174, 4.432, -9.321], [-12.518, 4.443, -9.336], [-6.271, 3.084, -9.45], [-10.428, 3.09, -9.445], [-2.072, 3.089, -9.44], [-8.347, 5.821, -7.283], [-4.174, 5.824, -7.273], [-12.522, 5.823, -7.278], [-6.262, 1.494, -7.342], [-10.434, 1.494, -7.342], [-2.085, 1.492, -7.338], [-8.351, 4.429, -5.22], [-10.439, 3.055, -5.22], [-4.176, 4.429, -5.22], [-6.264, 3.055, -5.22], [-12.527, 4.429, -5.22], [-2.088, 3.055, -5.22], [-8.351, 5.803, -3.132], [-10.439, 1.476, -3.132], [-4.176, 5.803, -3.132], [-6.264, 1.476, -3.132], [-12.527, 5.803, -3.132], [-2.088, 1.476, -3.132], [-8.351, 4.429, -1.044], [-10.439, 3.055, -1.044], [-4.176, 4.429, -1.044], [-6.264, 3.055, -1.044], [-12.527, 4.429, -1.044], [-2.088, 3.055, -1.044], [-8.351, 5.803, 1.044], [-10.439, 1.476, 1.044], [-4.176, 5.803, 1.044], [-6.264, 1.476, 1.044], [-12.527, 5.803, 1.044], [-2.088, 1.476, 1.044], [-8.351, 4.429, 3.132], [-10.439, 3.055, 3.132], [-4.176, 4.429, 3.132], [-6.264, 3.055, 3.132], [-12.527, 4.429, 3.132], [-2.088, 3.055, 3.132], [-8.351, 5.803, 5.22], [-10.439, 1.476, 5.22], [-4.176, 5.803, 5.22], [-6.264, 1.476, 5.22], [-12.527, 5.803, 5.22], [-2.088, 1.476, 5.22], [-12.54, 4.431, 7.3], [-8.352, 4.418, 7.281], [-4.175, 4.432, 7.307], [-2.096, 3.043, 7.335], [-10.453, 3.053, 7.32], [-6.254, 3.048, 7.325], [-8.351, 5.835, 9.316], [-0.026, 5.812, 9.374], [-4.17, 5.797, 9.398], [-10.452, 1.479, 9.423], [-2.106, 1.496, 9.472], [-6.254, 1.486, 9.438], [-12.548, 4.412, 11.434], [-4.194, 4.455, 11.501], [-8.363, 4.476, 11.375], [-10.437, 3.12, 11.484], [-6.293, 3.112, 11.515], [-2.113, 3.046, 11.623], [-12.445, 5.79, 13.46], [-4.284, 5.779, 13.615], [-8.31, 5.876, 13.389], [-2.083, 1.395, 13.738], [-10.408, 1.558, 13.595], [-6.298, 1.662, 13.715], [-11.68, 4.815, 15.964], [-5.02, 4.746, 16.003], [-8.054, 4.783, 15.872], [-1.475, 2.022, 16.527], [-7.73, 1.891, 16.407], [-10.963, 1.936, 16.449], [-4.55, 1.866, 16.868], [-2.062, 4.956, 16.901], [-9.114, 4.936, 18.713], [-6.537, 2.014, 19.239], [-3.116, 4.932, 19.637], [-0.303, 1.956, 19.632], [0.329, 4.922, 19.008], [-3.406, 1.974, 19.638], [-6.16, 4.968, 19.617], [-9.619, 1.97, 19.291], [-1.529, 4.93, 22.13], [-4.533, 1.948, 22.392], [-8.09, 4.931, 21.903], [-10.805, 1.954, 22.214], [-11.058, 4.908, 21.998], [-1.375, 1.962, 22.544], [-4.859, 4.922, 22.528], [-7.761, 1.975, 22.3], [1.402, 4.784, 24.893], [-3.2, 1.98, 25.185], [-6.776, 4.872, 24.835], [-9.421, 2.093, 25.126]]}}, {"contact_face": "(110)", "contact_strains_percent": [5.9, 0.4], "area_angstrom2": 98.6, "formula": "As24Ga52Sb29Sn58", "electron_barrier_eV": 0.14, "hole_barrier_eV": 0.27, "interface_energy_J_per_m2": 0.35, "k_mesh": [4, 2, 1], "largest_force_eV_per_angstrom": 0.07, "relaxation_settled": true, "thickest_mixed_layer_angstrom": 0.2, "contact_atoms": 58, "contact_atoms_over_3.6_angstrom_from_the_semiconductors": 42, "structure_from_the_learned_potential": {"lattice_angstrom": [[-8.351, 0.0, 0.0], [-4.176, -11.811, 0.0], [4.505, 1.792, 44.797]], "species": ["Sn", "Sn", "Sn", "Sn", "Sn", "Sn", "Sn", "Sn", "Sn", "Sn", "Sn", "Sn", "Sn", "Sn", "Sn", "Sb", "Sb", "Ga", "Ga", "Ga", "Sb", "Ga", "Sb", "As", "As", "As", "As", "Ga", "Ga", "Ga", "Ga", "Ga", "Ga", "Ga", "Ga", "Sb", "Sb", "Sb", "Sb", "As", "Ga", "As", "Ga", "As", "Ga", "As", "Ga", "Ga", "Sb", "Ga", "Sb", "Ga", "Sb", "Ga", "Sb", "As", "Ga", "As", "Ga", "As", "Ga", "As", "Ga", "Ga", "Sb", "Ga", "Sb", "Ga", "Sb", "Ga", "Sb", "As", "Ga", "As", "Ga", "As", "Ga", "As", "Ga", "Ga", "Sb", "Ga", "Sb", "Ga", "Sb", "Ga", "Sb", "As", "As", "As", "As", "Ga", "Ga", "Ga", "Ga", "Ga", "Ga", "Ga", "Ga", "Sb", "Sb", "Sb", "Sb", "As", "As", "Ga", "As", "As", "Ga", "Ga", "Ga", "Ga", "Ga", "Sb", "Ga", "Ga", "Sb", "Sb", "Sb", "Sn", "Sn", "Sb", "Sn", "Sn", "Sn", "Sn", "Sn", "Sn", "Sn", "Sn", "Sn", "Sn", "Sn", "Sn", "Sn", "Sn", "Sn", "Sn", "Sn", "Sn", "Sn", "Sn", "Sn", "Sn", "Sn", "Sn", "Sn", "Sn", "Sn", "Sn", "Sn", "Sn", "Sn", "Sn", "Sn", "Sn", "Sn", "Sn", "Sn", "Sn", "Sn", "Sn", "Sn"], "cartesian_positions_angstrom": [[-4.009, -0.886, -16.48], [-7.957, -3.11, -16.512], [-8.328, -6.007, -16.186], [-3.95, -8.067, -16.898], [-8.222, -9.766, -16.306], [-4.201, -4.87, -15.75], [-8.366, 0.791, -15.81], [-10.474, -9.282, -14.213], [-2.053, -3.424, -14.164], [-8.397, -7.319, -13.661], [-6.209, -9.158, -14.138], [-6.127, -3.13, -14.082], [-8.428, -1.339, -13.786], [-3.968, -1.36, -13.669], [-4.131, -7.197, -13.866], [-10.45, -10.348, -11.543], [-6.28, -4.443, -11.546], [-4.171, -6.012, -11.435], [-8.377, -6.002, -11.357], [-4.141, -0.032, -11.376], [-2.09, -4.421, -11.494], [-8.363, -0.124, -11.389], [-6.228, -10.287, -11.508], [-4.173, -1.459, -9.359], [-8.346, -1.479, -9.342], [-8.348, -7.385, -9.329], [-4.164, -7.365, -9.365], [-6.255, -2.837, -9.439], [-2.089, -2.817, -9.404], [-10.439, -8.743, -9.434], [-6.246, -8.714, -9.4], [-8.348, -0.09, -7.279], [-4.177, -0.088, -7.282], [-8.35, -5.989, -7.275], [-4.172, -5.994, -7.285], [-6.258, -4.417, -7.335], [-2.088, -4.418, -7.324], [-10.44, -10.324, -7.332], [-6.261, -10.328, -7.327], [-8.351, -7.381, -5.22], [-10.439, -8.755, -5.22], [-4.176, -7.381, -5.22], [-6.264, -8.755, -5.22], [-4.176, -1.476, -5.22], [-6.264, -2.85, -5.22], [-8.351, -1.476, -5.22], [-2.088, -2.85, -5.22], [-8.351, -6.008, -3.132], [-10.439, -10.334, -3.132], [-4.176, -6.008, -3.132], [-6.264, -10.334, -3.132], [-4.176, -0.103, -3.132], [-6.264, -4.429, -3.132], [-8.351, -0.103, -3.132], [-2.088, -4.429, -3.132], [-8.351, -7.381, -1.044], [-10.439, -8.755, -1.044], [-4.176, -7.381, -1.044], [-6.264, -8.755, -1.044], [-4.176, -1.476, -1.044], [-6.264, -2.85, -1.044], [-8.351, -1.476, -1.044], [-2.088, -2.85, -1.044], [-8.351, -6.008, 1.044], [-10.439, -10.334, 1.044], [-4.176, -6.008, 1.044], [-6.264, -10.334, 1.044], [-4.176, -0.103, 1.044], [-6.264, -4.429, 1.044], [-8.351, -0.103, 1.044], [-2.088, -4.429, 1.044], [-8.351, -7.381, 3.132], [-10.439, -8.755, 3.132], [-4.176, -7.381, 3.132], [-6.264, -8.755, 3.132], [-4.176, -1.476, 3.132], [-6.264, -2.85, 3.132], [-8.351, -1.476, 3.132], [-2.088, -2.85, 3.132], [-8.351, -6.008, 5.22], [-10.439, -10.334, 5.22], [-4.176, -6.008, 5.22], [-6.264, -10.334, 5.22], [-4.176, -0.103, 5.22], [-6.264, -4.429, 5.22], [-8.351, -0.103, 5.22], [-2.088, -4.429, 5.22], [-8.356, -7.388, 7.299], [-8.356, -1.482, 7.3], [-4.178, -7.394, 7.294], [-4.177, -1.48, 7.309], [-6.266, -2.852, 7.304], [-2.091, -2.857, 7.313], [-6.269, -8.762, 7.313], [-10.439, -8.766, 7.314], [-8.359, -6.013, 9.372], [-8.367, -0.095, 9.365], [-4.179, -6.014, 9.356], [-4.176, -0.103, 9.387], [-6.269, -4.435, 9.392], [-2.095, -4.436, 9.411], [-6.272, -10.329, 9.42], [-10.445, -10.347, 9.412], [-8.364, -7.397, 11.45], [-8.376, -1.475, 11.439], [-6.275, -2.794, 11.44], [-4.173, -1.467, 11.482], [-4.172, -7.394, 11.428], [-10.444, -8.764, 11.502], [-2.099, -2.852, 11.503], [-6.267, -8.746, 11.515], [-8.382, -6.048, 13.521], [-8.389, -0.138, 13.521], [-6.302, -4.465, 13.443], [-4.153, -0.132, 13.587], [-4.183, -5.97, 13.436], [-6.272, -10.324, 13.632], [-10.45, -10.404, 13.582], [-2.087, -4.416, 13.621], [-8.297, -7.289, 15.888], [-4.124, -1.178, 16.084], [-8.301, -1.256, 15.962], [-4.309, -7.237, 15.759], [-2.042, -3.145, 16.223], [-10.5, -8.959, 16.012], [-6.185, -3.131, 15.91], [-6.222, -9.23, 16.31], [-9.334, -5.396, 17.886], [-3.823, -6.049, 18.342], [-6.62, -11.462, 18.319], [-6.262, -0.662, 18.31], [-10.736, -9.643, 18.766], [-6.535, -4.475, 18.433], [-6.803, -7.512, 18.94], [-2.205, -2.566, 19.366], [-4.428, -4.231, 20.728], [-7.774, -2.427, 20.25], [-4.496, -1.08, 20.798], [-4.284, -8.027, 20.525], [-8.808, -6.199, 20.839], [-12.802, -11.187, 20.536], [-8.267, -9.816, 20.266], [-6.227, -6.116, 22.383], [-10.291, -4.078, 22.438], [-6.422, -2.626, 22.888], [-6.375, -9.382, 22.677], [-10.57, -7.81, 22.655], [-6.262, -12.824, 22.594], [-10.405, -10.909, 22.486], [-3.865, -5.939, 24.382], [-8.149, -4.595, 24.561], [-3.951, -2.787, 24.654], [-12.375, -9.676, 24.643], [-8.179, -7.663, 24.556], [-8.177, -0.856, 24.631], [-8.198, -11.282, 24.629], [-5.665, -7.624, 26.199], [-10.503, -5.898, 26.836], [-6.074, -3.996, 26.775], [-6.253, -10.662, 26.938], [-9.945, -9.349, 26.508], [-1.447, -2.719, 26.424], [-10.17, -12.654, 26.704]]}, "structure_relaxed_in_r2scan": {"lattice_angstrom": [[-8.351, 0.0, 0.0], [-4.176, -11.811, 0.0], [4.562, 1.769, 44.851]], "species": ["Sn", "Sn", "Sn", "Sn", "Sn", "Sn", "Sn", "Sn", "Sn", "Sn", "Sn", "Sn", "Sn", "Sn", "Sn", "Sb", "Sb", "Ga", "Ga", "Ga", "Sb", "Ga", "Sb", "As", "As", "As", "As", "Ga", "Ga", "Ga", "Ga", "Ga", "Ga", "Ga", "Ga", "Sb", "Sb", "Sb", "Sb", "As", "Ga", "As", "Ga", "As", "Ga", "As", "Ga", "Ga", "Sb", "Ga", "Sb", "Ga", "Sb", "Ga", "Sb", "As", "Ga", "As", "Ga", "As", "Ga", "As", "Ga", "Ga", "Sb", "Ga", "Sb", "Ga", "Sb", "Ga", "Sb", "As", "Ga", "As", "Ga", "As", "Ga", "As", "Ga", "Ga", "Sb", "Ga", "Sb", "Ga", "Sb", "Ga", "Sb", "As", "As", "As", "As", "Ga", "Ga", "Ga", "Ga", "Ga", "Ga", "Ga", "Ga", "Sb", "Sb", "Sb", "Sb", "As", "As", "Ga", "As", "As", "Ga", "Ga", "Ga", "Ga", "Ga", "Sb", "Ga", "Ga", "Sb", "Sb", "Sb", "Sn", "Sn", "Sb", "Sn", "Sn", "Sn", "Sn", "Sn", "Sn", "Sn", "Sn", "Sn", "Sn", "Sn", "Sn", "Sn", "Sn", "Sn", "Sn", "Sn", "Sn", "Sn", "Sn", "Sn", "Sn", "Sn", "Sn", "Sn", "Sn", "Sn", "Sn", "Sn", "Sn", "Sn", "Sn", "Sn", "Sn", "Sn", "Sn", "Sn", "Sn", "Sn", "Sn", "Sn"], "cartesian_positions_angstrom": [[-4.014, -0.879, -16.482], [-7.914, -3.099, -16.615], [-8.357, -5.974, -16.131], [-3.976, -8.012, -16.935], [-8.264, -9.739, -16.288], [-4.242, -4.862, -15.762], [-8.382, 0.744, -15.8], [-10.5, -9.252, -14.229], [-2.048, -3.465, -14.186], [-8.375, -7.348, -13.629], [-6.187, -9.183, -14.169], [-6.116, -3.121, -14.093], [-8.425, -1.373, -13.771], [-3.93, -1.382, -13.659], [-4.159, -7.186, -13.858], [-10.447, -10.345, -11.553], [-6.276, -4.437, -11.551], [-4.162, -6.004, -11.417], [-8.372, -6.0, -11.337], [-4.13, -0.024, -11.384], [-2.084, -4.421, -11.496], [-8.356, -0.132, -11.382], [-6.215, -10.282, -11.512], [-4.17, -1.45, -9.363], [-8.341, -1.478, -9.332], [-8.345, -7.385, -9.318], [-4.16, -7.358, -9.354], [-6.248, -2.832, -9.45], [-2.09, -2.808, -9.416], [-10.439, -8.742, -9.448], [-6.239, -8.708, -9.413], [-8.345, -0.087, -7.278], [-4.175, -0.087, -7.285], [-8.347, -5.987, -7.274], [-4.167, -5.988, -7.282], [-6.255, -4.415, -7.339], [-2.084, -4.413, -7.329], [-10.437, -10.321, -7.336], [-6.259, -10.326, -7.334], [-8.351, -7.381, -5.22], [-10.439, -8.755, -5.22], [-4.176, -7.381, -5.22], [-6.264, -8.755, -5.22], [-4.176, -1.476, -5.22], [-6.264, -2.85, -5.22], [-8.351, -1.476, -5.22], [-2.088, -2.85, -5.22], [-8.351, -6.008, -3.132], [-10.439, -10.334, -3.132], [-4.176, -6.008, -3.132], [-6.264, -10.334, -3.132], [-4.176, -0.103, -3.132], [-6.264, -4.429, -3.132], [-8.351, -0.103, -3.132], [-2.088, -4.429, -3.132], [-8.351, -7.381, -1.044], [-10.439, -8.755, -1.044], [-4.176, -7.381, -1.044], [-6.264, -8.755, -1.044], [-4.176, -1.476, -1.044], [-6.264, -2.85, -1.044], [-8.351, -1.476, -1.044], [-2.088, -2.85, -1.044], [-8.351, -6.008, 1.044], [-10.439, -10.334, 1.044], [-4.176, -6.008, 1.044], [-6.264, -10.334, 1.044], [-4.176, -0.103, 1.044], [-6.264, -4.429, 1.044], [-8.351, -0.103, 1.044], [-2.088, -4.429, 1.044], [-8.351, -7.381, 3.132], [-10.439, -8.755, 3.132], [-4.176, -7.381, 3.132], [-6.264, -8.755, 3.132], [-4.176, -1.476, 3.132], [-6.264, -2.85, 3.132], [-8.351, -1.476, 3.132], [-2.088, -2.85, 3.132], [-8.351, -6.008, 5.22], [-10.439, -10.334, 5.22], [-4.176, -6.008, 5.22], [-6.264, -10.334, 5.22], [-4.176, -0.103, 5.22], [-6.264, -4.429, 5.22], [-8.351, -0.103, 5.22], [-2.088, -4.429, 5.22], [-8.355, -7.386, 7.292], [-8.355, -1.48, 7.294], [-4.178, -7.392, 7.287], [-4.176, -1.479, 7.302], [-6.264, -2.852, 7.31], [-2.09, -2.856, 7.316], [-6.269, -8.761, 7.318], [-10.44, -8.764, 7.318], [-8.361, -6.005, 9.364], [-8.368, -0.085, 9.358], [-4.181, -6.008, 9.352], [-4.175, -0.096, 9.383], [-6.269, -4.427, 9.402], [-2.098, -4.431, 9.413], [-6.274, -10.319, 9.429], [-10.446, -10.34, 9.417], [-8.374, -7.392, 11.428], [-8.38, -1.458, 11.426], [-6.276, -2.778, 11.453], [-4.172, -1.453, 11.473], [-4.178, -7.386, 11.42], [-10.453, -8.759, 11.52], [-2.098, -2.833, 11.501], [-6.273, -8.732, 11.533], [-8.391, -6.057, 13.498], [-8.403, -0.127, 13.512], [-6.317, -4.46, 13.441], [-4.153, -0.135, 13.59], [-4.194, -5.961, 13.426], [-6.281, -10.302, 13.646], [-10.458, -10.406, 13.585], [-2.094, -4.41, 13.601], [-8.306, -7.323, 15.842], [-4.131, -1.189, 16.084], [-8.349, -1.23, 15.972], [-4.336, -7.204, 15.755], [-2.055, -3.187, 16.21], [-10.541, -8.942, 15.99], [-6.217, -3.125, 15.903], [-6.226, -9.204, 16.331], [-9.273, -5.415, 17.827], [-3.741, -6.002, 18.326], [-6.622, -11.464, 18.272], [-6.283, -0.698, 18.325], [-10.718, -9.652, 18.74], [-6.571, -4.458, 18.442], [-6.838, -7.507, 19.035], [-2.229, -2.636, 19.381], [-4.446, -4.285, 20.738], [-7.786, -2.462, 20.315], [-4.49, -1.138, 20.764], [-4.22, -8.065, 20.444], [-8.863, -6.196, 20.873], [-12.804, -11.233, 20.477], [-8.278, -9.884, 20.288], [-6.214, -6.21, 22.383], [-10.286, -4.042, 22.475], [-6.376, -2.493, 22.949], [-6.382, -9.312, 22.738], [-10.616, -7.828, 22.711], [-6.264, -12.808, 22.628], [-10.371, -10.935, 22.463], [-3.9, -5.93, 24.386], [-8.035, -4.602, 24.477], [-3.905, -2.797, 24.672], [-12.335, -9.649, 24.629], [-8.246, -7.665, 24.628], [-8.188, -0.819, 24.676], [-8.178, -11.251, 24.627], [-5.652, -7.625, 26.238], [-10.521, -5.882, 26.855], [-6.008, -4.004, 26.791], [-6.215, -10.633, 26.969], [-9.887, -9.371, 26.607], [-1.386, -2.802, 26.412], [-10.134, -12.657, 26.707]]}}], "notes_on_the_results": {"notes": ["at electron barriers under 0.19 eV the Fermi level is inside r²SCAN's own conduction band, whose electrons may hold the barrier up"]}, "run_times": ["structure search with the learned potential PET-MAD, 5 runs (109 to 168 atoms): 525 to 744 s each on 16 vCPUs (AMD EPYC).", "r²SCAN relaxation in our DFT code, 3 runs (109 to 150 atoms): 165 to 921 s each on 16 vCPUs (AMD EPYC, Intel Xeon).", "r²SCAN single point in our DFT code (150 atoms): 289 s on 60 vCPUs (AMD EPYC).", "r²SCAN single point in our DFT code, 2 runs (109 to 118 atoms): 95 to 114 s each on 16 vCPUs (AMD EPYC).", "r²SCAN relaxation in our DFT code (163 atoms): 134 s on 60 vCPUs (Intel Xeon).", "r²SCAN single point in our DFT code (163 atoms): 111 s on 60 vCPUs (Intel Xeon)."]}